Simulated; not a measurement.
{"formula": "Eu5(BO3)3Cl", "space_group": "C222_1", "property": "relaxed structure and formation energy", "method": {"name": "r²SCAN", "program": "dft", "known_error": "On oxides and halides in our tests, it missed measured formation enthalpies by 0.07 eV per atom and volumes by 1% on average. Its competing phases and elements may have used any of our builds. Put on one zero, their energies agreed within 0.13 meV per atom in nine of ten, but about one magnetic run in fifty ended in another state."}, "notes": ["A learned potential took the relaxation's first steps, and DFT finished it. No distortion of lower symmetry was looked for, except any that an order of spins or orbitals brings, so the crystal may be unstable against one.", "The hull is built from a list of measured and predicted phases of these elements, in the same method. Most of those were relaxed by a learned potential and then loosely by DFT, which in a few left the potential's cell as it was.", "A label such as Eu1 counts that element's sites, in the structure's order.", "Our list of phases has no other structure of this formula, so none was compared.", "r²SCAN can make the volume of a compound of divalent Eu 5% too small.", "r²SCAN can choose the wrong magnetic order, or give one to a crystal that really has none."], "caution": "Some of these results are doubtful; see the notes after them.", "values": {"formation_energy_eV_per_atom": -3.023, "energy_above_hull_meV_per_atom": 26, "cohesive_energy_eV_per_atom": 6.15, "band_gap_eV": 0.4, "gap_is_direct": false, "least_direct_gap_eV": 0.41, "density_g_per_cm3": 6.21, "volume_Å3_per_atom": 14.43, "magnetic_order": "ferromagnetic", "kind_of_order_is_decided_in_this_method": true, "net_moment_μB_per_formula_unit": 35.0, "dimensions_of_bonding": 3, "is_polar": false, "nearest_neighbours_Å": {"B–O": 1.37, "Eu–O": 2.4, "Eu–Cl": 2.86}, "neighbours": {"Eu1": "7 O (5 at 2.50 to 2.56 and 2 at 2.89 Å) and 2 Cl at 3.09 Å", "Eu2 and Eu3": "8 O at 2.46 to 2.83 Å [more O from 3.43 Å]", "Eu4": "6 O (5 at 2.40 to 2.60 and 1 at 3.00 Å) and 2 Cl at 2.86 and 3.17 Å", "B1 and B2": "3 O at 1.37 to 1.39 Å", "O1 and O5": "1 B at 1.38 to 1.39 Å and 5 Eu at 2.50 to 3.00 Å", "O2 and O3": "1 B at 1.37 to 1.38 Å and 3 Eu at 2.40 to 2.58 Å", "O4": "1 B at 1.39 Å and 4 Eu at 2.56 to 2.89 Å", "Cl": "6 Eu (2 at 2.86, 2 at 3.09 and 2 at 3.17 Å)"}, "shortest_distances_of_other_pairs_Å": {"Eu–B": 2.9, "Eu–Eu": 3.68}, "lowest_mixture_of_other_formulas": [{"formula": "Eu6(BO3)4Cl", "space_group": "P6_3mc", "share_of_atoms": 0.803, "formation_energy_eV_per_atom": -3.09, "structure_is_from": "OQMD"}, {"formula": "Eu2O2Cl", "space_group": "P-3m1", "share_of_atoms": 0.103, "formation_energy_eV_per_atom": -3.177, "structure_is_by_analogy": true}, {"formula": "Eu3BO5", "space_group": "Pnma", "share_of_atoms": 0.071, "formation_energy_eV_per_atom": -3.172, "structure_is_by_analogy": true}, {"formula": "EuB6", "space_group": "Pm-3m", "share_of_atoms": 0.022, "formation_energy_eV_per_atom": -0.55, "structure_is_from": "the Materials Project"}], "energy_above_that_mixture_meV_per_atom": 26}, "structure": {"cell": {"a": 9.958, "b": 14.168, "c": 7.365}, "sites": [["Eu", "4a", 0.238, 0, 0], ["Eu", "4b", 0, 0.3645, 0.25], ["Eu", "4b", 0, 0.6372, 0.25], ["Eu", "8c", 0.1325, 0.1272, 0.5616], ["B", "4a", 0.6289, 0, 0], ["B", "8c", 0.1988, 0.2129, 0.9698], ["O", "4a", 0.4891, 0, 0], ["O", "8c", 0.1196, 0.147, 0.8848], ["O", "8c", 0.1469, 0.3005, 0.0117], ["O", "8c", 0.1676, 0.3074, 0.5096], ["O", "8c", 0.1952, 0.4994, 0.1638], ["Cl", "4b", 0, 0.0507, 0.25]], "relaxed_in": "r²SCAN", "before_relaxation": {"source": "a calculated one from the Materials Project", "space_group": "C222_1", "cell": {"a": 10.069, "b": 14.322, "c": 7.445}, "sites": [["Eu", "4a", 0.2386, 0, 0], ["Eu", "4b", 0, 0.3646, 0.25], ["Eu", "4b", 0, 0.6379, 0.25], ["Eu", "8c", 0.1327, 0.1276, 0.5613], ["B", "4a", 0.6305, 0, 0], ["B", "8c", 0.1981, 0.2122, 0.9688], ["O", "4a", 0.4911, 0, 0], ["O", "8c", 0.1191, 0.1471, 0.8829], ["O", "8c", 0.1472, 0.2992, 0.0127], ["O", "8c", 0.1689, 0.3088, 0.5076], ["O", "8c", 0.1966, 0.4998, 0.1628], ["Cl", "4b", 0, 0.0519, 0.25]]}}, "notes_on_the_results": {"notes": ["Through its 7 O and 2 Cl, Eu1 shares faces with 8 Eu, edges with 2 Eu and 2 B, and corners with 4 Eu and 3 B. Through their 8 O, Eu2 and Eu3 each share faces with 5 Eu, edges with 2 Eu and 2 B, and corners with 6 Eu and 4 B. Through its 6 O and 2 Cl, Eu4 shares faces with 4 Eu, edges with 3 Eu and 2 B, and corners with 8 Eu and 2 B. Through its 3 O, B1 shares edges with 6 Eu, and corners with 3 Eu. Through its 3 O, B2 shares edges with 2 Eu, and corners with 6 Eu.", "The formation energy is relative to distorted bcc Eu (antiferromagnetic in r²SCAN), α-rhombohedral B, O₂ molecules and Cl₂ molecules.", "The relaxed crystal is itself among the listed phases, one from the Materials Project, and the Materials Project or the COD lists a sample in its space group.", "Going by its formulas, the lowest mixture of competing phases holds more trivalent Eu than the crystal does. r²SCAN binds that ion too weakly, and so puts the crystal too low against that mixture.", "The band gap is indirect, from the zone-boundary point k = (0.5, 0.5, 0) to Γ. Both edges of the gap belong to the majority spin. The least direct gap within one spin lies at Γ. r²SCAN puts europium's filled 4f states too high, so the real gap may be much wider than r²SCAN's. Here k is in the reciprocal axes of the conventional cell."]}, "run_times": {"relaxation_and_ground_state": ["The learned potential PET-OMat, first guess at the structure, which DFT may not use (36 atoms): 13 s on 4 vCPUs (AMD EPYC).", "r²SCAN single point, 85 runs (spin-polarised): from 16 s (36 atoms, 36 k-points, light settings) to 1.7 min (72 atoms, 48 k-points) on 16 vCPUs (AMD EPYC), summing to 54 min.", "r²SCAN relaxation (36 atoms, 36 k-points, spin-polarised, 5 steps): 52 s on 16 vCPUs (AMD EPYC).", "r²SCAN single point with band energies, 2 runs (36 atoms, 96 k-points, spin-polarised): 72 s (bands at 11 k-points) and 2.7 min (bands at 72 k-points) on 16 vCPUs (AMD EPYC).", "Together these used 16 vCPU-hours."]}}